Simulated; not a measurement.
{"formula": "Rb2CeAg2Se4", "space_group": "C2/m", "property": "orbital make-up of the electronic states", "method": {"name": "r²SCAN+rVV10, with Löwdin's projections of the states", "program": "our DFT code", "known_error": "In our tests on 61 crystals, our DFT code and VASP agreed within 0.05 eV on a centre and 1 point on a share nine times in ten, but another choice of orbitals often changes a share by 10 to 60% of itself, and typically moves a centre by 0.1 eV, or by 0.3 for an early metal's d and 0.7 for a metal's p."}, "notes": ["Our DFT code projects the states on free atoms' orbitals, made orthogonal by Löwdin's method, and our own script averages over energy, so counts and shares are approximate.", "A shell's centre is the mean energy of the middle 80% of its filled states, over all its element's atoms, and its marks are the means around their 10% and 90% points. Its count includes its share of the bonds, so a formally empty shell has one too.", "Energies are from the valence-band top, and states are counted down to −12 eV, or −17 for Rb 4p, Ce 5d and Se 4p. A shell may have gaps between its marks, so its centre is a mean and needn't be a level. Weight in a distant band can pull a mark far out, and the centre too.", "The shares of the highest filled and the lowest empty state are means over any states that are degenerate with them. Those within 0.3 eV can differ, since a flatter band nearby can outweigh that state.", "The rest of the states lies in shells that aren't named, such as most elements' outer s, or in no orbital, as between the atoms. Most metals' empty p shells aren't projected on, so their neighbours' counts and shares take in part of that weight.", "The d shell of Ce is wide enough to take in part of the neighbours' states, so its weight in the filled states can be too high.", "These states are calculated without spin–orbit coupling, which would split Ce 4f, Rb 4p and Se 4p.", "The remaining notes are on the crystal's structure and ground state.", "r²SCAN leaves the 4f electron of trivalent Ce at the Fermi level, which can make an insulator a metal. A partly filled 4f shell has several states in r²SCAN, and a calculation can end in one that is up to 0.1 eV per atom above the lowest.", "r²SCAN+rVV10 puts Cu's and Ag's filled d levels too high, so such a compound's gap is typically 0.6 to 1.1 eV too narrow, and can close."], "caution": "The crystal's structure or ground state is in some doubt; see the notes after the results.", "values": {"filled_shells": {"Rb 4p": {"electrons_per_atom": 6.0, "centre_eV": -11.04, "lower_mark_eV": -11.3, "upper_mark_eV": -10.9}, "Ag 4d": {"electrons_per_atom": 9.8, "centre_eV": -3.78, "lower_mark_eV": -4.6, "upper_mark_eV": -1.8}, "Ce 5d": {"electrons_per_atom": 2.1, "centre_eV": null, "lower_mark_eV": null, "upper_mark_eV": -1.4}, "Ce 4f": {"electrons_per_atom": 1.1, "centre_eV": -1.06, "lower_mark_eV": -2.0, "upper_mark_eV": -0.4}, "Se 4p": {"electrons_per_atom": 4.8, "centre_eV": -2.18, "lower_mark_eV": -4.3, "upper_mark_eV": -0.7}}, "shares_within_0.3_eV_of_the_valence_band_top_percent": {"Se 4p": 65, "Ag 4d": 21, "Ce 4f": 10, "Ce 5d": 3, "the rest": 2}, "shares_within_0.3_eV_of_the_conduction_band_bottom_percent": {"Ce 4f": 96, "Se 4p": 2, "Ce 5d": 1, "the rest": 1}, "shares_of_the_highest_filled_state_percent": {"Se 4p": 60, "Ce 4f": 22, "Ag 4d": 18, "the rest": 1}, "shares_of_the_lowest_empty_state_percent": {"Ce 4f": 99, "the rest": 1}}, "structure": {"cell": {"a": 15.452, "b": 4.273, "c": 8.092, "beta": 109.59}, "sites": [["Rb", "4i", 0.1346, 0, 0.57], ["Ag", "4i", 0.3183, 0, 0.0155], ["Ce", "2a", 0, 0, 0], ["Se", "4i", 0.1936, 0, 0.1926], ["Se", "4i", 0.4885, 0, 0.2352]], "relaxed_in": "r²SCAN+rVV10", "starting_structure": "a calculated one from the Alexandria database"}, "ground_state": {"method": "r²SCAN+rVV10", "program": "our DFT code", "energy_above_hull_meV_per_atom": 0, "magnetic_order": "none"}, "notes_on_the_results": {"notes": ["Part of Ce 5d lies far down, among the s bands, which pull its lower mark down to −11.4 eV, and can pull its centre too, which comes out at −3.44 eV, so neither is given as a value.", "The highest energy at which Rb 4p holds most of the states is −10.83 eV, and the next band begins 6.00 eV above that.", "The remaining notes are on the crystal's structure and ground state.", "Its Ce comes out tetravalent, with no moment, which is doubtful in a compound without N, O, F or Cl: in our tests Ce was trivalent in all 30 such compounds that had a gap and a measured structure, though most of their formulas ask for that. So the real crystal, if it exists, may have moments on Ce, and then a narrower gap or none, whatever the method's usual error."]}, "run_times": {"this_property": ["Our DFT code, r²SCAN+rVV10 single point with density of states (9 atoms, 196 k-points, 1,568-point k-mesh for the density of states): 65 s on 16 vCPUs (Intel Xeon)."]}}